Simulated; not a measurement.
{"step": "AlH3(N(CH3)3)* → AlH3* + N(CH3)3*", "covered_by": "Cl*, 14 in the cell, or 10.0 a nm²", "face": "Al₃Ti(110)", "about": "Part of a network of reactions for the thermal atomic layer deposition of Al3Ti on itself. The slab was cut from the crystal at rev-vdW-DF2's lattice (a = 3.833, c = 8.610 Å), and is 8.1 Å thick, with its lowest 57% of atoms held and Al outermost. In rev-vdW-DF2 it had the lowest surface energy of 23 endings of 9 low-index faces that aren't polar, each in its smallest cell, at chemical potentials midway between those of the film's equilibria with its two neighbouring solids. In rev-vdW-DF2's tests of this slab with Cl, CO and an adatom, a finer k-mesh than the energies' moved an energy of adsorption by up to 0.03 eV (1.9%), a wider cell (where the site was the same) by 0.007 eV (0.5%), and more held layers by 0.07 eV (4.5%), where the percentages are of those energies' mean size.", "method": "Plane-wave PAW DFT in our DFT code. rev-vdW-DF2 made the structures and vibrations, from starts that learned potentials proposed, and r²SCAN+rVV10, optB88-vdW and RPBE are single points on those structures. optB88-vdW is close kin to rev-vdW-DF2, so their agreement shows little. RPBE has no dispersion, so it binds large fragments too weakly, to the slab and to each other. A star marks what is adsorbed. Energies are electronic, with no zero-point energy unless they say so. PET-MAD ran with D3 dispersion. The slab is Al66Ti18, with its lowest 48 atoms held, in a cell of 1.40 nm² by 30 Å, with a dipole correction. Its k-mesh is 2×2 shifted for structures and 3×3 shifted for energies, which are extrapolated from a Gaussian smearing of 0.2 eV. Each energy had a search for lower electronic states. rev-vdW-DF2's also tested for a magnet, and the other methods have spin only where it found one. In a bond or a structure the slab's atoms are marked (s) and the layer's (l), and z is from the slab's highest atom under the layer alone. Atoms count as bonded within 1.22 times the sum of their covalent radii plus 0.1 Å, and hollows of different stacking aren't told apart. Wavenumbers are with the slab held still, so by the reduced mass the stretch of a bond to one of its atoms is too low, by up to about half where that atom is much the lighter. The layer is held still too, so the stretch of a heavy atom's bond to one of its light atoms can be several times too low. The layer's copies are spectators, and whatever the equation names is added to them. Every structure has that same count, which stay whole on the slab but are arranged anew, and its energy is taken against the layer alone, as its own search arranged it, which needn't be the lowest way. What is added can squeeze the spectators into the rest of a small cell, which can cost more than on a wide face at this coverage. Only a metal atom that is added, bare or in a complex, may bond to spectators, and not if one of its ligands is their like. Any other bond to one counts as another species, and so as another step. Whether such a layer would form, or last at a process's temperature, isn't tested here. Each reactant and product is at its lowest found, in a cell of its own with the whole layer. But AlH3(N(CH3)3)* was sought by landing the free molecule, so a lower form may lie behind a barrier. A path may pass through such a form, and the values still count from the given one.", "the_layer_alone_in_rev-vdW-DF2": {"copies_by_their_bonds": {"Cl to 2 Al": 10, "Cl to 2 Al and 1 Ti": 4}, "it_rebuilds_the_face": "It moves atoms of the slab by up to about 1.5 Å."}, "search": "The learned potential PET-MAD began 36 scans and 80 guesses with the bonds half made, tried tops in 96 further arrangements of the spectators, and refined the lowest. DFT tried 2 of its lowest paths, and a lower one may exist. Moves between sites, of the spectators too, are taken to be faster than the step.", "known_errors": ["Against 15 barriers of small molecules on Ru, Rh, Ir and NiAl, derived from measurements (three are those of functionals that match molecular beams, one of them RPBE), the mean absolute error was 0.41 eV (46% of the mean size) in rev-vdW-DF2, 0.50 (55%) in r²SCAN+rVV10, 0.35 (39%) in optB88-vdW and 0.16 (18%) in RPBE. On average rev-vdW-DF2 put the 7 from the gas 0.56 eV (77%) too low, the 5 splittings on the surface 0.29 eV (31%) too low and the 3 recombinations 0.28 eV (22%) too high. In rev-vdW-DF2, 29 differences between them of over 0.2 eV (0.87 on average) were 58% off, and 86% had the right sign. So rev-vdW-DF2 missed our pass mark (0.2 eV and 25%, with differences under 50% off and 85% right in sign). RPBE met it. Trends between faces are barely tested. No measured case had a halogen, a precursor or a large ligand, or was on Mo or a silicide.", "In all 26 whole reactions that were checked against tabulated enthalpies (of metal halides, carbonyls and RuO₄), all four methods put the way from the gaseous precursor to the film too far uphill, by a mean 1.6 to 1.9 eV a molecule (47% to 57% of the mean size). Their spread doesn't show this error, and how it's shared among the steps is unknown.", "That check is of clean faces. Among spectators only two values were checked, water's binding among O on Ru and CO's barrier to burning among O on Rh (with 0.44 of a layer, against the measured 0.5), and the mean absolute error was 0.18 eV (20% of the mean size) in rev-vdW-DF2, 0.33 (37%) in r²SCAN+rVV10, 0.18 (21%) in optB88-vdW and 0.27 (30%) in RPBE. These are too few for a pass.", "A lower arrangement may exist. A fragment that is no step's reactant has seldom had such a start.", "Of 161 random states and tops on covered faces, a search twice as long from another seed found one lower by over 0.1 eV for 29 (18%), by 1.12 eV at most, and only a higher one for 25. It found one for 1 of the 2 that had none.", "In 14 random cases with no spin in the narrower cells, VASP's r²SCAN+rVV10 gave the saddles' heights over their two ends within 0.008 eV of this program's on average (1.0% of their mean size), and 0.04 eV at worst."], "outcome": "The top is a saddle that was converged on DFT's forces, with a negative curvature along its mode. DFT relaxations from its two sides gave the structures before and after it. Those could stop at 0.05 eV/Å, so either may be a shelf and no true minimum.", "top_above_the_reactants_eV": {"covered": {"rev-vdW-DF2": 1.97, "r²SCAN+rVV10": 1.97, "optB88-vdW": 1.98, "RPBE": 1.79, "range": "0.19 eV, 10% of their mean size (0.01 eV without RPBE)"}, "clean": {"rev-vdW-DF2": 0.57, "r²SCAN+rVV10": 0.7, "optB88-vdW": 0.54, "RPBE": 0.46}}, "top_above_the_free_molecule_eV": {"covered": {"rev-vdW-DF2": 0.57, "r²SCAN+rVV10": 0.53, "optB88-vdW": 0.46, "RPBE": 2.02, "range": "1.56 eV, 174% of their mean size (0.11 eV without RPBE)", "signs": "agree"}, "clean": {"rev-vdW-DF2": -0.89, "r²SCAN+rVV10": -0.98, "optB88-vdW": -0.84, "RPBE": -0.17}}, "rise_of_the_top_from_the_clean_face_eV": {"rev-vdW-DF2": 1.46, "r²SCAN+rVV10": 1.5, "optB88-vdW": 1.31, "RPBE": 2.19, "range": "0.88 eV, 54% of their mean size (0.19 eV without RPBE)", "signs": "agree"}, "entrance": "PET-MAD pressed the molecule through the layer onto the slab and lifted it off in several ways, and DFT relaxed only the highest point of the lowest one or two, with the height of its centre held and springs that keep its bonds from stretching far, which can raise it. A point whose layer then moved by over 0.8 Å is passed over, so the easiest way in may be lower. It lay 4.0 Å from the slab, and at -0.21 eV against the free molecule in rev-vdW-DF2. So no clear barrier over the gas was seen, but the potential may hide one further in. The layer moved by up to 0.7 Å in that relaxation, so a point further in may lie higher.", "rates": {"about": "By transition-state theory, at kT/h over the highest in free energy of the top and the two sides, with no tunnelling, diffusion or count of equivalent paths. Where two fragments meet, a constant is per site, and is to be multiplied by both coverages. The adsorbate's atoms vibrate harmonically on a rigid slab, with imaginary modes and those under 50 cm⁻¹ raised to that, which understates the entropy of what is loosely bound. They leave out the layer's own vibrations and the entropy of its arrangements. The products apart have no energy here, so no rise to them is counted.", "°C": [200, 300, 400], "forward": {"rev-vdW-DF2_zero_point_change_to_the_top_eV": 0.0, "rev-vdW-DF2_prefactor_over_the_top_at_300_°C_per_s": "3.7e+13", "log10_rate_constant_per_s": {"rev-vdW-DF2": [-7.4, -3.7, -1.1], "r²SCAN+rVV10": [-7.5, -3.8, -1.2], "optB88-vdW": [-7.6, -3.9, -1.2], "RPBE": [-5.5, -2.1, 0.2], "range": [2.1, 1.8, 1.4], "range_without_RPBE": [0.2, 0.2, 0.1]}}, "from_the_gas": {"about": "Of an ideal gas that is trapped at every collision, and then either leaves or takes this step, on 15 sites a nm². It assumes a free way to where the path begins, which may be a ready hole in the layer, so the real chance may be orders of magnitude lower.", "collisions_per_site_and_s_at_10_Pa": [8600.0, 7800.0, 7200.0], "log10_chance_per_collision_if_the_way_in_is_free": {"rev-vdW-DF2": [-12.3, -11.0, -10.0], "r²SCAN+rVV10": [-11.8, -10.6, -9.7], "optB88-vdW": [-11.1, -10.0, -9.2], "RPBE": [-27.7, -23.7, -20.9], "range": [16.6, 13.7, 11.7], "range_without_RPBE": [1.2, 1.0, 0.8]}}}, "in_rev-vdW-DF2": {"apart": {"AlH3(N(CH3)3)*": "Al to 2 Al and 1 Ti; H to 1 Al and 1 Ti; H to 1 Al (×2); Al to a spectator's Cl"}, "along_the_path": {"before": {"eV_against_the_top_on_the_structures_mesh": -0.21, "parting_Al1–N6_Å": 2.13, "bonded": "Al to 1 Al and 1 Ti; H to 1 Al (×2); H to 1 Ti; Al to a spectator's Cl"}, "top": {"eV_against_the_top_on_the_structures_mesh": 0.0, "parting_Al1–N6_Å": 3.04, "bonded": "Al to 3 Al and 1 Ti; H to 1 Al (×2); H to 1 Ti; Al to a spectator's Cl"}, "after": {"eV_against_the_top_on_the_structures_mesh": -0.02, "parting_Al1–N6_Å": 3.57, "bonded": "Al to 3 Al and 1 Ti; H to 1 Al (×2); H to 1 Ti; Al to a spectator's Cl"}}, "at_the_top": {"bonds_to_the_slab_Å": {"Al1–Al(s)": [2.66, 3.02, 3.1], "Al1–Ti(s)": [2.75], "H15–Al(s)": [1.8], "H16–Ti(s)": [1.84], "H17–Al(s)": [1.71]}, "own_bonds_Å": {"C2–N6": 1.47, "N6–C7": 1.47, "N6–C11": 1.47, "Al1–H15": 1.63, "Al1–H16": 1.71, "Al1–H17": 1.69}, "bader_charge_e": -0.32, "bader_charges_e": {"Al1": 1.96, "C2": 0.31, "N6": -0.96, "C7": 0.32, "C11": 0.32}, "work_function_eV": {"the_layer_alone": 5.12, "with_it": 4.68}, "wavenumbers_cm-1": "12 51 68 75 124 135 173 249 267 275 288 317 392 412 418 443 679 710 816 988 1005 1011 1030 1080 1083 1142 1178 1228 1237 1246 1388 1390 1426 1427 1431 1432 1433 1456 1457 1459 1717 1739 2855 2858 2870 2988 2989 3008 3038 3052 3061", "to_the_nearest_spectators_Å": ["Al1–Cl(l) 2.33", "H15–Cl(l) 2.45", "H14–Cl(l) 2.75"], "structure_Å": "Al1 0.00 0.00 0.31; C2 -0.38 -1.30 3.77; H3 -1.40 -0.90 3.67; H4 -0.31 -2.24 3.20; H5 -0.20 -1.53 4.84; N6 0.61 -0.34 3.27; C7 0.44 0.96 3.94; H8 0.59 0.87 5.03; H9 1.17 1.68 3.54; H10 -0.57 1.34 3.75; C11 1.95 -0.87 3.56; H12 2.09 -1.00 4.65; H13 2.72 -0.20 3.19; H14 2.06 -1.85 3.08; H15 -0.01 -1.51 0.92; H16 1.43 0.13 -0.61; H17 0.18 1.62 0.77; Ti(s) 0.92 -0.61 -2.22; Al(s) -1.76 -0.56 -2.08; Al(s) -0.15 -2.51 -0.57; Al(s) -0.55 3.05 0.17; Cl(l) -2.07 0.10 1.37; Cl(l) 1.14 -3.68 1.00; Cl(l) 3.85 -2.07 1.00"}}, "notes": ["In RPBE the reactant lies above the free molecule at this structure, so barriers and rates from that state mean little there."], "doubts": ["Some of these results are doubtful; see the notes after them."], "notes_on_the_results": {"doubts": ["AlH3(N(CH3)3)*, with the layer, moves an atom of the slab by about 1.99 Å, so it doesn't simply lie on the face as that was cut.", "In rev-vdW-DF2 1 of 5 starts of AlH3(N(CH3)3)* didn't stay as they were. The lowest of those became AlH2(N(CH3)3)* + H*, 0.98 eV above the given state, which may be short-lived.", "On PET-MAD 14 of 112 starts of AlH3(N(CH3)3)* broke up, so it may split where it reaches the slab, as most of those starts put it in a ready hole in the layer. Its state is only the lowest that stayed whole.", "On a rigid slab the saddle has no imaginary mode, so its lowest one is left out of the rates.", "The top, with the layer, moves an atom of the slab by about 2.1 Å, so it doesn't simply lie on the face as that was cut."]}, "run_times": ["a search for a fragment's layers with the learned potential PET-MAD (108 atoms): 3,457 s on 16 vCPUs (AMD EPYC).", "anneals by molecular dynamics, and relaxations with a learned potential, and not DFT (98 atoms): 117 s on one shared H100.", "relaxations with a learned potential, and not DFT (98 atoms): 2 s on one shared H100.", "rev-vdW-DF2 relaxation of a slab in our DFT code, 3 runs (98 atoms): 88 to 222 s each on 16 vCPUs (AMD EPYC, Intel Xeon).", "rev-vdW-DF2 single point on a slab in our DFT code, with a search for lower electronic states, 4 runs (98 to 115 atoms): 26 to 488 s each on 16 vCPUs (AMD EPYC, Intel Xeon).", "a search for a fragment's poses with the learned potential PET-MAD (101 atoms): 839 s on 16 vCPUs (AMD EPYC).", "a search for a step's saddles with the learned potential PET-MAD, 2 runs (101 to 115 atoms): 3,640 to 5,374 s each on 16 vCPUs (Intel Xeon).", "a search for a fragment's poses among spectators with the learned potential PET-MAD (115 atoms): 4,428 s on 16 vCPUs (Intel Xeon).", "rev-vdW-DF2 search for a saddle and its ends in our DFT code, with the learned potential PET-MAD choosing the steps (115 atoms): 642 s on 16 vCPUs (AMD EPYC).", "r²SCAN+rVV10 single point on a slab in our DFT code, with a search for lower electronic states, 2 runs (98 to 115 atoms): 261 to 276 s each on 16 vCPUs (Intel Xeon).", "optB88-vdW single point on a slab in our DFT code, with a search for lower electronic states, 2 runs (98 to 115 atoms): 57 to 107 s each on 16 vCPUs (AMD EPYC, Intel Xeon).", "RPBE single point on a slab in our DFT code, with a search for lower electronic states, 2 runs (98 to 115 atoms): 57 to 80 s each on 16 vCPUs (AMD EPYC, Intel Xeon).", "rev-vdW-DF2 force constants of an adsorbate by finite differences in our DFT code, 3 runs (115 atoms): 540 to 644 s each on 16 vCPUs (AMD EPYC, Intel Xeon)."]}